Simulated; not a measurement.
{"formula": "Ba3Al2P4", "space_group": "Pnma", "property": "surface energy and band edges", "of": {"face": "(0 1 1)", "termination": "Ba, with AlP at 0.19 Å beneath it as cut"}, "method": {"name": "r²SCAN+rVV10 on a slab, with HSE06 for the band edges that are marked so", "program": "dft", "known_error": "In our tests on ten faces, ionisation energies were on average 0.4 eV off in HSE06 and 0.8 in r²SCAN, and up to 1.1 and 1.7 too low (MgO), and seven faces' affinities 0.3 and 0.4 eV off on average, and up to 0.9 and 1.2; the surface energy is untested."}, "notes": ["The cut breaks 13.5 Ba–P (3.14 to 3.52 Å) and 3.4 Al–P (2.38 Å) bonds per nm², for the two new faces together.", "The slab is bare and stoichiometric. A learned potential (PET-OMat) chose its cut and starting positions, from which r²SCAN+rVV10 relaxed it, with its middle held. A reconstruction may have been missed.", "The remaining notes are on the crystal's structure and ground state.", "The gap in r²SCAN+rVV10 is typically 20 to 30% too narrow, by our tests."], "values": {"surface_energy_J_per_m2": 0.85, "ionisation_energy_eV": 3.76, "electron_affinity_eV": 2.2, "ionisation_energy_hse06_eV": 3.97, "electron_affinity_hse06_eV": 1.97, "gap_at_face_eV": 1.56, "tensile_surface_stress_averaged_over_directions_N_per_m": 0.9, "outer_atoms_move_out_from_slab_middle_A": {"Ba": -0.17}}, "structure": {"cell": {"a": 7.264, "b": 11.532, "c": 11.602}, "sites": [["Ba", "4c", 0.0963, 0.25, 0.2341], ["Ba", "8d", 0.0784, 0.0772, 0.8614], ["Al", "8d", 0.0582, 0.125, 0.536], ["P", "4c", 0.3074, 0.25, 0.4721], ["P", "4c", 0.4096, 0.25, 0.8308], ["P", "8d", 0.1531, 0.5568, 0.6128]], "relaxed_in": "r²SCAN+rVV10", "starting_structure": "a calculated one from the Materials Project", "slab": {"atoms": 108, "thickness_A": 24.5, "surface_cell": {"a": 7.26, "b": 16.36, "gamma": 90.0}}}, "ground_state": {"method": "r²SCAN+rVV10", "program": "dft", "energy_above_hull_meV_per_atom": 0, "magnetic_order": "none"}, "notes_on_the_results": {"notes": ["Another cut of this face gives 0.82 J/m².", "The remaining notes are on the crystal's structure and ground state.", "An estimate puts this formula's other structure higher. It rests on a stored DFT result in the DFT code's r²SCAN, shifted by a fit to the scale of the DFT code's r²SCAN+rVV10. Only the shift depends on a structure that a learned potential relaxed."]}, "run_times": {"this_property": ["The learned potential PET-OMat, first guess at the structure, which DFT may not use (36 atoms): 11 s on 4 vCPUs (AMD EPYC).", "The learned potential PET-OMat, screening and relaxations of candidate slabs, 4 runs: from 51 s (at most 128 atoms, 1 face) to 7.9 min (at most 128 atoms, 13 faces) on 16 vCPUs, summing to 12 min.", "r²SCAN+rVV10 relaxation in a fixed cell, 10 runs (cell with vacuum): from 25 s (36 atoms, 6 k-points, 5 steps) to 90 s (108 atoms, 4 k-points, 6 steps) on 16 vCPUs (AMD EPYC), summing to 7.6 min.", "r²SCAN+rVV10 single point, 17 runs: from 12 s (36 atoms, 18 k-points) to 64 s (108 atoms, 6 k-points, cell with vacuum) on 16 vCPUs (AMD EPYC), summing to 8.2 min.", "r²SCAN+rVV10 single point (36 atoms, 4 k-points, cell with vacuum): 35 s on 4 vCPUs (AMD EPYC).", "r²SCAN+rVV10 single point with band energies, 7 runs: from 9 s (36 atoms, 12 k-points, bands at 1 k-point) to 2.4 min (108 atoms, 6 k-points, bands at 14 k-points, cell with vacuum) on 16 vCPUs (AMD EPYC), summing to 11 min.", "HSE06 single point with band energies (36 atoms, 8 k-points, bands at 1 k-point): 32 s on 32 vCPUs (AMD EPYC).", "HSE06 single point, 5 runs (cell with vacuum): from 39 s (36 atoms, 4 k-points) to 1.9 min (72 atoms, 2 k-points) on 16 vCPUs (AMD EPYC), summing to 6.8 min.", "Together these used 12 vCPU-hours.", "These runs were for 5 cuts of its faces together."]}}